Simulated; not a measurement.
{"formula": "CuMg2WO6", "space_group": "P1", "property": "magnetic ground state among collinear orders", "method": {"name": "r²SCAN+U (U = 3 eV on Cu and 3 eV on W)", "program": "dft", "known_error": "It can choose the wrong order, or give one to a crystal that really has none, and on three antiferromagnets of divalent Cu in our tests, r²SCAN with a U made the strongest coupling 1.3 to 1.9 times the measured one. Its competing phases and elements may have used any of our builds. Put on one zero, their energies agreed within 0.13 meV per atom in nine of ten, but about one magnetic run in fifty ended in another state."}, "notes": ["The moments are spins alone, and a site's is that within a sphere whose radius is about 0.4 of its atom's shortest bond.", "A label such as O2 counts that element's sites, in the structure's order.", "The values with spin–orbit coupling rest on a further run, with no atom moved and the spins started along c. All the others leave it out.", "In our tests on ten oxides and oxychlorides of divalent Cu, the gap in r²SCAN with a U missed measured ones by 0.4 eV on average, and was from 1.0 too narrow to 0.4 too wide."], "caution": "Some of these results are doubtful; see the notes after them.", "structure": {"cell": {"a": 5.061, "b": 5.191, "c": 5.613, "alpha": 62.35, "beta": 63.06, "gamma": 61.46}, "sites": [["Cu", "1a", 0, 0, 0], ["Mg", "1a", 0.238, 0.238, 0.2512], ["Mg", "1a", 0.7336, 0.7485, 0.7465], ["W", "1a", 0.5306, 0.5416, 0.3584], ["O", "1a", 0.161, 0.811, 0.5113], ["O", "1a", 0.3425, 0.6289, 0.0563], ["O", "1a", 0.4539, 0.1746, 0.5347], ["O", "1a", 0.6319, 0.935, 0.0615], ["O", "1a", 0.7983, 0.4771, 0.527], ["O", "1a", 0.9107, 0.3664, 0.0629]], "relaxed_in": "r²SCAN+U (U = 3 eV on Cu and 3 eV on W)", "starting_structure": "a calculated one from the Materials Project"}, "values": {"magnetic_order": "antiferromagnetic", "kind_of_order_is_decided_in_this_method": true, "net_moment_μB_per_formula_unit": 0.0, "site_moments_μB": {"Cu": [0.68, -0.68], "O2": [0.06, -0.06], "O4": [0.1, -0.1], "O6": [0.05, -0.05]}, "with_spin_orbit": {"sizes_of_spin_moments_μB": {"Cu": 0.68}}, "without_it_on_the_same_k_points": {"sizes_of_spin_moments_μB": {"Cu": 0.68}}, "list_of_orders": [{"order": "the ground state's order (spins opposed in none of the Cu–Cu pairs at 5.06 Å, all at 5.19 Å and 1/3 at 5.61 Å)", "energy_meV_per_magnetic_atom": -1.7}, {"order": "spins opposed in none of the Cu–Cu pairs at 5.06 Å, all at 5.19 Å and 2/3 at 5.61 Å", "energy_meV_per_magnetic_atom": -1.7}, {"order": "spins opposed in all of the Cu–Cu pairs at 5.06 Å, none at 5.19 Å and 1/3 at 5.61 Å", "energy_meV_per_magnetic_atom": -0.5}, {"order": "spins opposed in all of the Cu–Cu pairs at 5.06 Å, none at 5.19 Å and 2/3 at 5.61 Å", "energy_meV_per_magnetic_atom": -0.3}, {"order": "parallel spins", "energy_meV_per_magnetic_atom": 0}]}, "ground_state": {"method": "r²SCAN+U", "program": "dft", "energy_above_hull_meV_per_atom": 87}, "notes_on_the_results": {"notes": ["By their coarse meshes of k-points, the list's energies can be several meV off.", "Spins are parallel out to 5.06 Å, and opposed in all of the Cu–Cu pairs at 5.19 Å and in all at 5.24 Å. The spins form alternating (010) layers, 4.3 Å apart.", "This is the lowest state found from nine collinear starts. The list's distances and energies, per Cu, are from rougher runs with fewer k-points, on the structure relaxed from parallel spins. With the full k-points, and relaxed only where that promised a gain, this state lies 1.7 meV per Cu below parallel spins. Relaxing this order promised next to no gain, so its structure is the one to which the parallel start relaxed. The list leaves out further states, from +0.4 up.", "The electrons with a U may settle in several states, and this is the lowest that a search found in this cell."]}}